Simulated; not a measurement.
{"formula": "La2SnTe5", "space_group": "Pbam", "property": "relaxed structure and formation energy", "method": {"name": "r²SCAN+rVV10", "program": "dft"}, "notes": ["A learned potential took the relaxation's first steps, and DFT finished it. No distortion of lower symmetry was looked for, except any that an order of spins or orbitals brings, so the crystal may be unstable against one.", "The values with spin–orbit coupling rest on a further run, with no atom moved. All the others leave it out.", "The hull is built from a list of measured and predicted phases of these elements, in the same method. Most of those were relaxed by a learned potential and then loosely by DFT, which in a few left the potential's cell as it was.", "The states at the Fermi level are averaged over about 0.1 eV.", "A label such as Te1 counts that element's sites, in the structure's order.", "The formation energy is relative to double hcp La, grey Sn and trigonal Te.", "Our list of phases has no other structure of this formula, so none was compared."], "values": {"formation_energy_eV_per_atom": -1.259, "energy_above_hull_meV_per_atom": 43, "cohesive_energy_eV_per_atom": 4.31, "band_gap_eV": 0.0, "states_at_fermi_level_per_eV_per_atom": 0.33, "unenhanced_sommerfeld_coefficient_mJ_per_K2_per_mol_of_atoms": 0.78, "density_g_per_cm3": 6.82, "volume_Å3_per_atom": 31.5, "magnetic_order": "none", "formation_energy_with_spin_orbit_eV_per_atom": -1.256, "band_gap_with_spin_orbit_eV": 0.0, "states_at_fermi_level_with_spin_orbit_per_eV_per_atom": 0.29, "dimensions_of_bonding": 3, "is_polar": false, "nearest_neighbours_Å": {"Sn–Te": 2.96, "La–Te": 3.24}, "neighbours": {"La": "9 Te at 3.24 to 3.58 Å", "Sn": "6 Te (2 at 2.96 and 4 at 2.99 Å) [SnTe₆ octahedron, angles 81 to 99°]", "Te1": "4 La at 3.24 Å", "Te2": "2 Sn at 2.99 Å (99° apart) and 3 La (1 at 3.51, 1 at 3.55 and 1 at 3.58 Å)", "Te3": "1 Sn at 2.96 Å and 4 La at 3.34 Å"}, "lowest_mixture_of_other_formulas": [{"formula": "LaTe2", "space_group": "P4bm", "share_of_atoms": 0.75, "formation_energy_eV_per_atom": -1.642, "structure_is_from": "the Materials Project"}, {"formula": "SnTe", "space_group": "Fm-3m", "share_of_atoms": 0.25, "formation_energy_eV_per_atom": -0.283, "structure_is_from": "the Materials Project"}], "energy_above_that_mixture_meV_per_atom": 43}, "structure": {"cell": {"a": 8.657, "b": 12.814, "c": 4.543}, "sites": [["La", "4g", 0.0763, 0.3277, 0], ["Sn", "2b", 0, 0, 0.5], ["Te", "2d", 0, 0.5, 0.5], ["Te", "4g", 0.2035, 0.0644, 0], ["Te", "4h", 0.146, 0.7909, 0.5]], "relaxed_in": "r²SCAN+rVV10", "before_relaxation": {"source": "a guess, made by putting other elements into another crystal's structure, and relaxing or resizing it with learned potentials", "space_group": "Pbam", "cell": {"a": 8.641, "b": 12.906, "c": 4.594}, "sites": [["La", "4g", 0.0762, 0.3278, 0], ["Sn", "2b", 0, 0, 0.5], ["Te", "2d", 0, 0.5, 0.5], ["Te", "4g", 0.2033, 0.0631, 0], ["Te", "4h", 0.1469, 0.7914, 0.5]]}}, "notes_on_the_results": {"notes": ["Through its 9 Te, La shares faces with 5 La, edges with 4 Sn, and corners with 8 La and 2 Sn. Through its 6 Te, Sn shares edges with 8 La and 2 Sn, and corners with 4 La.", "The relaxed crystal is itself among the listed phases, one built by analogy with a form of La₂SnS₅.", "No lower state came from starting with parallel or opposed spins."], "on_the_method": {"known_error": "On compounds with a large volume per atom in our tests, it missed measured formation enthalpies by 0.06 eV per atom and volumes by 1.7% on average. Its competing phases and elements may have used any of our builds. Put on one zero, their energies agreed within 0.13 meV per atom in nine of ten, but about one magnetic run in fifty ended in another state."}}, "run_times": {"relaxation_and_ground_state": ["The learned potential PET-MAD, first guess at the structure, which DFT may not use (16 atoms): 17 s on 4 vCPUs (AMD EPYC).", "r²SCAN+rVV10 single point, 4 runs (16 atoms): from 14 s (60 k-points, light settings) to 23 s (24 k-points, spin-polarised) on 4 vCPUs (AMD EPYC), summing to 71 s.", "r²SCAN+rVV10 single point, 8 runs: from 11 s (16 atoms, 60 k-points, spin-polarised, light settings) to 29 s (32 atoms, 32 k-points, spin-polarised, light settings) on 16 vCPUs (AMD EPYC), summing to 2.3 min.", "r²SCAN+rVV10 relaxation (16 atoms, 72 k-points, 6 steps): 21 s on 16 vCPUs (AMD EPYC).", "r²SCAN+rVV10 single point with band energies (16 atoms, 135 k-points, bands at 108 k-points): 27 s on 16 vCPUs (AMD EPYC).", "r²SCAN+rVV10 single point with density of states (16 atoms, 48 k-points, 384-point k-mesh for the density of states): 23 s on 16 vCPUs (AMD EPYC).", "r²SCAN+rVV10+SOC single point with density of states (16 atoms, 48 k-points, 384-point k-mesh for the density of states): 66 s on 16 vCPUs (AMD EPYC).", "Together these used 79 vCPU-minutes."]}}